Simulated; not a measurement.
{"material": "amorphous SiO₂/largely crystalline HfO₂ with an oxide layer of 50% Dy and 50% Pr", "family": "dipole layers between amorphous silica and largely crystalline hafnia", "design": {"dopant": "Pr", "codopant": "Dy", "share": 50}, "added_cations_1e14_per_cm2": {"Dy": 3.63, "Pr": 3.63}, "method": "Learned potentials made this structure. NEP89 quenched the two films, and PET-MAD relaxed them, and then, with every mass set to 25 u, melted the middle of the stack at 5000 K, held it at 3200 K for 4.5 ps, cooled it to 1400 K in 9 ps and then to 100 K, and relaxed it. r²SCAN in our DFT code at 500 eV (PAW, Γ point, dipole correction) then relaxed it for up to 12 steps, towards 0.12 eV/Å. Atoms tagged 0 stayed where the potentials put them, and those tagged 2 moved as one body. The undoped stacks' and crystalline oxides' values were calculated beforehand in our DFT code, with the same PAW files. A threshold shift is the vacuum step of a blank, which is the same stack with a layer of HfO₂, less this stack's. The learned potential is poor for open 4f shells, so it melted Y in place of Dy, and only the DFT relaxation tells the two apart. There Dy is trivalent, with its 4f electrons held in the core, so their levels are left out of the gap. The learned potential is poor for open 4f shells, so it melted La in place of Pr, and only the DFT relaxation tells the two apart. There Pr is trivalent, with its 4f electrons held in the core, so their levels are left out of the gap.", "check_against_measurements": "This method missed its check: for six elements, differences between mean shifts were 0.32 V off, where 0.25 was allowed and predicting no change gives 0.44. That supports a large change's direction, and not its size. The other quantities are unchecked. Measured with Dy alone, in other stacks: about −0.25 V from a 1 nm cap, of which an unknown share reached the interface (Van Elshocht et al., Journal of Vacuum Science and Technology B 27, 209, 2009). No measured shift was compared for Pr.", "limits": "There is no silicon channel, gate metal or fixed charge, and the layer was put at the interface by hand. The potentials have no explicit long-range electrostatics. PET-MAD's energies favour large dipoles more than r²SCAN's do, so it probably exaggerates differences between layers. The slab's free faces can set its gap. The melt's height is fixed by an assumed volume for each oxide, which the added thickness mostly repeats.", "note": "This is one small glass. Its step scatters from glass to glass by 0.6 to 1.2 V, depending on the layer, so only the mean of many is a prediction. A state's shares are as our DFT code divides it among the atoms, and another division would give other shares.", "caution": "Some of these results are doubtful; see the notes after them.", "zero_of_the_shifts": "The blank only adds HfO₂ to HfO₂, which should shift nothing, yet its vacuum step lies 0.26 ± 0.05 V from that of the stack with no layer, for an unknown cause. So the zero of these shifts is unsure by about that much, and those from the blank were mostly more negative than the measured ones.", "threshold_shift_of_all_cells_V": {"mean": -0.549, "standard_error": 0.068, "cells": 128, "mean_from_the_stack_with_no_layer": -0.284}, "r2SCAN": {"vacuum_step_hafnia_less_silica_eV": -0.27, "slab_gap_eV": 4.073, "highest_filled_state_shares": {"O": 0.93, "Si": 0.0, "Hf": 0.05, "Dy": 0.02, "Pr": 0.01}, "lowest_empty_state_shares": {"O": 0.41, "Si": 0.01, "Hf": 0.55, "Dy": 0.01, "Pr": 0.01}, "threshold_shift_V": -1.279, "largest_force_left_eV_per_angstrom": 0.11, "dopants": {"Dy": {"effective_coordination_number": 5.4, "oxygen_bond_angstrom": 2.275, "share_of_its_oxygens_on_Si": 0.25, "share_of_its_oxygens_on_Hf": 0.9}, "Pr": {"effective_coordination_number": 5.64, "oxygen_bond_angstrom": 2.395, "share_of_its_oxygens_on_Si": 0.33, "share_of_its_oxygens_on_Hf": 0.79}}, "Si_O_Si_bridges": 43, "oxygens_on_one_Si": 10, "O_O_bonds": 0}, "structure_from_the_learned_potentials": {"cell_angstrom": [10.5, 10.5, 29.0], "elements": "O O Si O O O O O O O Si O O O Si Si O O Si Si O O Si Si O O Si O Si Si O Si Si Si Si Si O Si Si O Si O Si O O O O O Si O O O O O O Si O O O O O O O Si O O Si O O O O O Hf O O Hf O O O O O Hf Hf Hf O Hf O O O O Hf O O O Hf O O Hf Hf O O O O O O O Hf O O O Hf Hf Hf O O O O O O O O Hf O O O Hf Hf Hf O Hf O Hf O O Hf O O O O Hf Hf Hf O O O O O Dy O Pr O Pr O O O Dy Pr Pr Dy O O O O Dy", "tags": "01011101001011010000100101111100011100000000010100001111011111011111100021121221221111222221221111221121121221112112212122112112122221121122122111111111111111111111", "positions_angstrom": [[8.918, 8.432, 8.232], [2.649, 10.228, 15.968], [9.775, 1.052, 6.998], [7.917, 10.014, 10.021], [0.82, 0.192, 10.709], [5.63, 0.557, 10.951], [4.837, 8.443, 7.83], [1.033, 0.915, 13.157], [6.283, 1.078, 8.445], [0.777, 1.049, 6.41], [5.877, 7.282, 11.054], [5.702, 6.305, 5.401], [3.228, 10.493, 12.075], [4.969, 6.693, 9.844], [7.134, 6.383, 6.273], [1.598, 10.32, 12.069], [3.78, 4.45, 5.146], [2.109, 9.531, 5.286], [1.842, 8.138, 6.127], [5.511, 2.351, 7.8], [1.653, 2.511, 15.005], [2.535, 3.349, 7.1], [4.111, 5.93, 5.797], [8.766, 3.353, 10.271], [6.579, 3.515, 7.577], [1.232, 6.102, 11.546], [0.483, 1.433, 9.744], [3.994, 5.489, 14.141], [0.315, 7.49, 11.826], [8.557, 8.508, 9.807], [4.159, 5.885, 7.421], [8.142, 3.76, 7.299], [2.794, 3.078, 8.669], [3.505, 9.012, 16.641], [2.179, 4.7, 11.345], [0.944, 2.556, 13.51], [8.94, 2.442, 6.698], [2.239, 0.499, 5.984], [9.228, 8.556, 6.641], [8.087, 7.658, 5.872], [5.133, 6.892, 8.264], [8.111, 5.044, 6.274], [3.501, 2.99, 5.835], [4.367, 2.756, 8.868], [4.866, 2.257, 6.325], [7.37, 2.235, 16.015], [2.849, 6.98, 5.478], [3.763, 4.803, 11.73], [3.508, 9.333, 8.159], [3.264, 0.193, 7.265], [6.653, 6.576, 7.816], [2.259, 8.384, 7.696], [9.94, 8.047, 10.55], [1.263, 8.748, 12.331], [9.684, 7.321, 13.004], [4.412, 9.976, 11.093], [0.204, 7.961, 6.184], [2.264, 4.236, 9.757], [7.658, 2.124, 10.454], [5.924, 6.196, 12.26], [7.38, 7.57, 10.493], [9.963, 3.034, 13.978], [8.663, 4.085, 8.81], [6.91, 0.784, 9.933], [3.616, 9.724, 9.704], [10.235, 2.656, 10.482], [4.881, 5.029, 12.911], [1.9, 1.814, 9.104], [1.595, 3.518, 12.359], [9.102, 10.183, 6.389], [2.8, 1.732, 5.053], [9.939, 0.973, 8.618], [10.415, 8.043, 23.52], [1.12, 2.92, 19.774], [8.875, 0.129, 20.346], [6.914, 2.795, 23.523], [5.436, 6.136, 16.311], [1.667, 4.088, 23.895], [3.414, 1.32, 22.133], [4.89, 2.235, 19.916], [10.413, 9.295, 21.937], [3.415, 2.794, 23.521], [3.495, 5.571, 16.075], [10.426, 3.816, 16.064], [5.147, 5.966, 20.266], [8.712, 8.781, 14.378], [8.665, 1.65, 23.947], [3.414, 6.571, 22.135], [6.916, 6.57, 22.135], [8.663, 9.338, 23.895], [8.665, 5.458, 22.422], [10.312, 8.635, 15.473], [10.416, 6.572, 22.131], [1.664, 1.648, 23.945], [7.064, 6.33, 19.503], [6.015, 3.917, 13.372], [7.12, 0.899, 18.658], [10.428, 1.46, 19.212], [3.415, 8.044, 23.522], [5.164, 1.648, 23.946], [10.37, 10.087, 18.176], [1.409, 5.168, 15.764], [10.414, 1.321, 22.134], [5.434, 1.024, 14.894], [8.697, 4.682, 15.563], [5.165, 6.898, 23.947], [6.888, 2.574, 19.919], [6.914, 9.294, 21.938], [10.414, 4.045, 21.94], [8.363, 0.1, 13.77], [10.395, 4.499, 19.816], [6.609, 7.69, 16.578], [6.916, 8.043, 23.522], [1.679, 5.428, 20.36], [2.574, 1.781, 18.066], [5.16, 4.089, 23.895], [8.661, 4.09, 23.897], [1.5, 0.14, 20.219], [6.915, 1.321, 22.135], [6.653, 4.191, 18.868], [8.667, 6.898, 23.947], [5.164, 0.208, 22.422], [8.477, 8.077, 19.819], [7.689, 6.288, 17.613], [3.414, 4.044, 21.937], [3.58, 0.511, 19.217], [7.04, 9.637, 19.775], [1.663, 0.208, 22.42], [6.209, 8.155, 18.672], [5.164, 5.458, 22.422], [5.164, 9.338, 23.895], [8.663, 0.209, 22.422], [6.914, 4.043, 21.939], [1.056, 7.675, 19.237], [10.294, 8.991, 19.881], [1.663, 9.339, 23.893], [8.668, 5.466, 20.36], [5.204, 10.241, 20.343], [3.415, 9.293, 21.938], [10.415, 2.794, 23.523], [6.481, 0.505, 16.608], [1.664, 5.458, 22.422], [1.663, 6.898, 23.947], [4.328, 3.783, 16.673], [3.071, 5.89, 18.096], [5.131, 8.616, 11.604], [7.423, 7.317, 14.696], [7.074, 1.894, 13.847], [3.337, 9.118, 18.31], [8.257, 5.388, 13.375], [10.349, 4.885, 17.863], [3.327, 3.854, 19.293], [8.985, 2.794, 19.764], [4.788, 0.753, 17.578], [2.822, 7.621, 16.15], [3.605, 1.822, 16.018], [0.393, 0.304, 15.972], [0.621, 7.008, 17.042], [3.233, 7.25, 19.74], [5.089, 9.034, 16.246], [8.542, 4.396, 11.43], [10.285, 2.157, 17.251], [7.763, 9.442, 16.26], [6.736, 4.347, 16.701]]}, "structure_after_r2SCAN": {"cell_angstrom": [10.5, 10.5, 29.0], "elements": "O O Si O O O O O O O Si O O O Si Si O O Si Si O O Si Si O O Si O Si Si O Si Si Si Si Si O Si Si O Si O Si O O O O O Si O O O O O O Si O O O O O O O Si O O Si O O O O O Hf O O Hf O O O O O Hf Hf Hf O Hf O O O O Hf O O O Hf O O Hf Hf O O O O O O O Hf O O O Hf Hf Hf O O O O O O O O Hf O O O Hf Hf Hf O Hf O Hf O O Hf O O O O Hf Hf Hf O O O O O Dy O Pr O Pr O O O Dy Pr Pr Dy O O O O Dy", "tags": "01011101001011010000100101111100011100000000010100001111011111011111100021121221221111222221221111221121121221112112212122112112122221121122122111111111111111111111", "positions_angstrom": [[8.918, 8.432, 8.232], [2.825, 10.538, 15.716], [9.775, 1.052, 6.998], [7.934, 10.034, 10.011], [0.817, 0.226, 10.709], [5.638, 0.62, 10.9], [4.837, 8.443, 7.83], [1.12, 0.999, 13.122], [6.283, 1.078, 8.445], [0.777, 1.049, 6.41], [5.888, 7.381, 11.024], [5.702, 6.305, 5.401], [3.275, 10.62, 12.03], [4.984, 6.744, 9.841], [7.134, 6.383, 6.273], [1.66, 10.391, 12.04], [3.78, 4.45, 5.146], [2.109, 9.531, 5.286], [1.842, 8.138, 6.127], [5.511, 2.351, 7.8], [1.785, 2.745, 14.844], [2.535, 3.349, 7.1], [4.111, 5.93, 5.797], [8.772, 3.375, 10.282], [6.579, 3.515, 7.577], [1.359, 6.195, 11.431], [0.481, 1.455, 9.74], [3.871, 5.533, 13.908], [0.438, 7.56, 11.769], [8.601, 8.544, 9.812], [4.159, 5.885, 7.421], [8.142, 3.76, 7.299], [2.794, 3.078, 8.669], [3.642, 9.305, 16.392], [2.255, 4.766, 11.245], [1.009, 2.656, 13.402], [8.94, 2.442, 6.698], [2.239, 0.499, 5.984], [9.228, 8.556, 6.641], [8.087, 7.658, 5.872], [5.133, 6.892, 8.264], [8.111, 5.044, 6.274], [3.501, 2.99, 5.835], [4.367, 2.756, 8.868], [4.866, 2.257, 6.325], [7.605, 2.522, 15.876], [2.849, 6.98, 5.478], [3.867, 4.771, 11.547], [3.508, 9.333, 8.159], [3.264, 0.193, 7.265], [6.653, 6.576, 7.816], [2.259, 8.384, 7.696], [10.011, 8.103, 10.506], [1.404, 8.803, 12.253], [9.832, 7.425, 12.952], [4.432, 10.058, 11.06], [0.204, 7.961, 6.184], [2.263, 4.288, 9.664], [7.682, 2.14, 10.436], [5.901, 6.311, 12.227], [7.431, 7.599, 10.522], [10.01, 3.011, 13.898], [8.663, 4.085, 8.81], [6.932, 0.809, 9.927], [3.609, 9.741, 9.695], [10.248, 2.69, 10.46], [4.893, 5.079, 12.795], [1.904, 1.819, 9.103], [1.631, 3.603, 12.235], [9.102, 10.183, 6.389], [2.8, 1.732, 5.053], [9.939, 0.973, 8.618], [10.571, 8.363, 23.248], [1.283, 3.265, 19.489], [9.025, 0.434, 20.087], [7.07, 3.115, 23.25], [5.575, 6.395, 15.862], [1.823, 4.408, 23.622], [3.57, 1.64, 21.861], [5.048, 2.546, 19.661], [10.569, 9.614, 21.664], [3.57, 3.114, 23.248], [3.623, 5.838, 15.869], [10.518, 4.113, 15.864], [5.285, 6.243, 19.995], [8.871, 9.086, 14.227], [8.821, 1.969, 23.675], [3.57, 6.89, 21.863], [7.072, 6.89, 21.862], [8.819, 9.658, 23.622], [8.821, 5.777, 22.15], [10.483, 8.952, 15.307], [10.571, 6.892, 21.859], [1.819, 1.967, 23.673], [7.2, 6.614, 19.232], [6.079, 4.089, 13.324], [7.274, 1.192, 18.424], [10.58, 1.777, 19.003], [3.571, 8.364, 23.25], [5.32, 1.968, 23.674], [10.523, 10.425, 17.952], [1.533, 5.418, 15.563], [10.57, 1.641, 21.862], [5.704, 1.373, 14.673], [8.777, 4.941, 15.243], [5.321, 7.218, 23.674], [7.044, 2.874, 19.685], [7.07, 9.613, 21.666], [10.57, 4.365, 21.668], [8.548, 0.346, 13.518], [10.539, 4.824, 19.55], [6.693, 7.971, 16.301], [7.072, 8.362, 23.249], [1.837, 5.764, 20.088], [2.748, 2.09, 17.802], [5.316, 4.408, 23.623], [8.817, 4.41, 23.624], [1.664, 0.466, 19.966], [7.071, 1.64, 21.863], [6.819, 4.483, 18.622], [8.823, 7.217, 23.675], [5.32, 0.527, 22.15], [8.627, 8.378, 19.517], [7.749, 6.552, 17.318], [3.57, 4.364, 21.665], [3.743, 0.815, 18.95], [7.179, 9.929, 19.507], [1.819, 0.528, 22.147], [6.332, 8.44, 18.415], [5.32, 5.778, 22.15], [5.32, 9.658, 23.623], [8.819, 0.529, 22.15], [7.07, 4.363, 21.667], [1.194, 7.996, 18.957], [10.431, 9.295, 19.619], [1.818, 9.658, 23.621], [8.824, 5.797, 20.09], [5.357, 10.551, 20.078], [3.571, 9.612, 21.665], [10.571, 3.114, 23.25], [6.655, 0.802, 16.368], [1.82, 5.778, 22.15], [1.819, 7.217, 23.675], [4.477, 4.087, 16.527], [3.206, 6.204, 17.854], [5.158, 8.707, 11.566], [7.483, 7.7, 14.402], [7.472, 2.257, 13.706], [3.48, 9.415, 18.053], [8.159, 5.765, 13.206], [10.403, 5.237, 17.598], [3.463, 4.155, 19.058], [9.144, 3.115, 19.551], [4.956, 1.046, 17.318], [2.976, 7.906, 15.886], [3.812, 2.127, 15.772], [0.598, 0.63, 15.819], [0.812, 7.306, 16.78], [3.36, 7.553, 19.502], [5.217, 9.323, 15.988], [8.522, 4.366, 11.474], [10.432, 2.496, 17.064], [7.91, 9.702, 16.04], [6.829, 4.614, 16.458]]}, "notes_on_the_results": {"known_limit": "Where our DFT code holds a lanthanide's 4f shell in the core, it uses pslibrary's PAW files with an added f projector. That projector was set by agreement with VASP, so a repeat in VASP isn't wholly independent. "}, "run_times": ["melt and quench of 2 cells with the learned potential PET-MAD, 64 runs (164 atoms): 3,172 to 6,674 s each on 4 vCPUs (AMD EPYC, Intel Xeon).", "r²SCAN relaxation in our DFT code, 128 runs (164 atoms): 151 to 1,107 s each on 16 vCPUs (AMD EPYC, Intel Xeon).", "HSE06 single point in our DFT code, 4 runs (164 atoms): 592 to 872 s each on 16 vCPUs (AMD EPYC, Intel Xeon)."]}